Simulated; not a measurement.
{"material": "TaNi₃ on AlGaN₂(000-1)", "family": "contacts to nitride semiconductors", "design": {"semiconductor": "AlGaN2", "face": "(000-1)", "contact": "TaNi3"}, "name": "TaNi₃ on AlGaN₂(000-1)", "semiconductor": "AlGaN2", "semiconductor_face": "(000-1)", "contact": "TaNi3", "contact_structure": "relaxed from COD 1522612", "contact_space_group": "I4/mmm", "spin": "none, so any magnetic order is left out", "terminating_element": null, "segregated_element": null, "method": "Periodic cells of alternating semiconductor and contact, each with two interfaces and its own orientation of the contact, which takes the strain. The learned potential PET-MAD chose each cell's endings and arrangement. Our DFT code then relaxed all but the semiconductor's middle in r²SCAN (PAW, 480 eV). A barrier joins r²SCAN's Fermi level to the bulk's HSE06 band edges through the electrostatic potential in that middle, with spin–orbit coupling in the valence edge. It is the named face's, and the interface energy is the mean of that face's and the opposite one's. The interface energy is against the bulk semiconductor and the strained contact, whose strain energy is the learned potential's, at the chemical potentials given, which are in the middle of any range that is left free, and against the pure element for any added atoms. That with no reservoir has each cell at the potentials that favour it least, of those that the two crystals allow with the difference between the two mixed elements held as given. A relaxation has settled once its forces are under 0.12 eV/Å and the next step promises under 0.03 eV, or once they are under 0.35 eV/Å and two steps have gained under 0.03 eV.", "check_against_measurements": {"summary": "This method failed its comparison with measurements on such contacts. Against published electron barriers of 13 contacts on GaN and AlN, it was 1.16 eV off (root mean square), though studies of n-type and p-type layers differ by more than that among themselves. Within one study, the difference between two contacts was 1.00 eV off, which is worse than the 0.42 eV of predicting none. AlGaN₂, BN, most compounds and interface energies are unchecked. That comparison came before the search was made to favour stoichiometric faces, and a rerun of most of its cases was still worse than predicting none. The calculated gaps of GaN and AlN are 3.15 and 5.61 eV, against a measured 3.43 (Liu et al., MRS Proceedings) and 6.02 (Physical Review B 82, 075208, 2010). So these values are this method's, and aren't known to be a real contact's.", "properties": {}}, "notes": ["with one cell, the barrier is that of the arrangement found, and another search could give a different one", "across this face the ordered alloy is a stack of pure planes, and each face is tried with only three of its four endings, so which parent compound's layer the contact meets, and a surplus of up to a plane, needn't be a preference", "on this polar face the barrier is rough, as the potential's slope in the semiconductor's middle is followed in a straight line to the face", "every interface is clean and at 0 K; the search lets the outer 3 to 4 Å of each crystal mix, which for a reactive metal can take up most or all of the contact, as that may be only 11 Å thick", "the search is short and can miss the lowest arrangement, and the barriers have no image lowering or band bending", "the k-mesh is shifted to leave out the zone's centre, so states at a band's very edge aren't sampled; a negative barrier means that the Fermi level lies in the band, and its size is rough", "VASP supplied the band edges' small steps from the k-mesh to the true extrema, and the spin–orbit shift", "the two mixed elements' chemical potentials differ as the energies of formation of AlN and GaN do, or as nearly as the contact allows", "in choosing the cells, any more or less N than a stoichiometric face has was priced at whichever end of the semiconductor's range of chemical potentials favours it least", "AlGaN₂ is an ordered crystal, which stands for the alloy with equal parts", "the search could add or remove outer atoms, so the element that meets the contact needn't be the one that usually ends this face"], "electron_barrier_eV": 2.17, "hole_barrier_eV": 2.01, "hse06_band_gap_eV": 4.18, "interface_energy_J_per_m2": 2.99, "interface_energy_with_no_reservoir_J_per_m2": 3.2, "values_are": "means over the cells", "cells_without_a_result": 0, "barrier_standard_error_eV": 0.27, "barrier_standard_error_is": "from the 0.27 eV by which such a contact's cells usually scatter", "chemical_potentials_against_the_elements_eV": {"Al": -2.6, "Ga": -0.65, "N": -0.65, "Ta": -0.68, "Ni": -0.23}, "cells": [{"contact_face": "(103)", "contact_strains_percent": [0.9, -4.0], "area_angstrom2": 68.5, "formula": "Al40Ga32N73Ni49Ta18", "electron_barrier_eV": 2.17, "hole_barrier_eV": 2.01, "interface_energy_J_per_m2": 2.99, "rough_electron_barrier_at_the_opposite_face_eV": 1.1, "k_mesh": [4, 4, 1], "largest_force_eV_per_angstrom": 0.12, "relaxation_settled": true, "thickest_mixed_layer_angstrom": 0.2, "contact_atoms": 67, "contact_atoms_over_3.6_angstrom_from_the_semiconductors": 42, "structure_from_the_learned_potential": {"lattice_angstrom": [[6.291, 5.448, 0.0], [-6.291, 5.448, 0.0], [0.338, -0.047, 35.639]], "species": ["Ni", "Ni", "Ni", "Ni", "Ni", "Ni", "Ta", "Ta", "Ta", "Ni", "Ni", "Ni", "Ni", "Ni", "Ni", "Ni", "Ni", "Ni", "Ta", "N", "Ta", "Ta", "Al", "Al", "Al", "Al", "N", "N", "N", "N", "N", "N", "N", "N", "Al", "Al", "Al", "Al", "Ga", "Ga", "Ga", "Ga", "N", "N", "N", "N", "N", "N", "N", "N", "Ga", "Ga", "Ga", "Ga", "Al", "Al", "Al", "Al", "Al", "Al", "Al", "Al", "N", "N", "N", "N", "N", "N", "N", "N", "Ga", "Ga", "Ga", "Ga", "Ga", "Ga", "Ga", "Ga", "N", "N", "N", "N", "N", "N", "N", "N", "Al", "Al", "Al", "Al", "Al", "Al", "Al", "Al", "N", "N", "N", "N", "N", "N", "N", "N", "Ga", "Ga", "Ga", "Ga", "Ga", "Ga", "Ga", "Ga", "N", "N", "N", "N", "N", "N", "N", "N", "Al", "Al", "Al", "Al", "Al", "Al", "Al", "Al", "N", "N", "N", "N", "N", "N", "N", "N", "Ga", "Ga", "Ga", "Ga", "Ga", "Ga", "Ga", "Ga", "N", "N", "N", "N", "N", "N", "N", "N", "Al", "Al", "Al", "Al", "Al", "Al", "Al", "Al", "N", "N", "N", "N", "N", "N", "N", "N", "Ni", "Ni", "Ni", "Ni", "Ta", "Ta", "Ta", "Ni", "Ni", "Ni", "Ni", "Ni", "Ni", "Ni", "Ni", "Ni", "Ta", "Ta", "Ta", "Ni", "Ni", "Ni", "Ni", "Ni", "Ni", "Ni", "Ni", "Ni", "Ta", "Ta", "Ta", "Ni", "Ni", "Ni", "Ni", "Ni", "Ni", "Ni", "Ni", "Ni", "Ta", "Ta", "Ta", "Ni", "Ni", "Ni"], "cartesian_positions_angstrom": [[3.824, 7.218, -15.887], [-2.652, 5.518, -15.267], [3.736, 3.726, -15.868], [-0.05, 9.11, -15.49], [-0.147, 5.53, -15.217], [-0.043, 1.818, -15.424], [2.352, 5.535, -14.748], [-3.968, 3.372, -14.86], [2.32, 2.13, -14.551], [-1.478, 7.623, -14.312], [4.894, 5.457, -14.348], [-1.404, 3.528, -14.201], [-5.125, 5.412, -13.985], [0.781, 4.481, -13.048], [0.864, 7.029, -13.342], [-3.258, 4.094, -12.673], [3.461, 7.188, -13.156], [3.447, 3.92, -13.14], [-0.195, 9.205, -12.876], [1.599, 2.769, -12.672], [-1.416, 5.743, -12.918], [-0.202, 1.766, -12.936], [1.793, 8.211, -10.918], [3.237, 5.587, -11.116], [-3.096, 5.466, -10.714], [1.726, 2.908, -10.787], [4.972, 6.664, -11.176], [0.066, 9.172, -10.852], [-1.427, 6.406, -10.721], [0.103, 3.74, -10.053], [1.763, 6.484, -10.094], [3.249, 3.864, -10.203], [-4.482, 6.565, -10.23], [-3.096, 3.711, -9.922], [0.132, 0.162, -10.43], [-1.45, 8.24, -10.166], [0.289, 5.517, -10.766], [-1.553, 3.113, -10.848], [1.637, 6.478, -8.113], [3.136, 3.783, -8.188], [-4.63, 6.48, -8.252], [-3.116, 3.636, -7.996], [6.268, 5.572, -8.629], [-1.46, 8.227, -8.19], [0.071, 5.489, -7.385], [-1.512, 2.751, -7.299], [1.636, 2.772, -7.414], [-3.158, 5.506, -7.379], [3.15, 5.503, -7.332], [1.565, 8.256, -7.307], [-0.003, 9.419, -7.535], [-1.527, 6.401, -7.77], [0.03, 3.656, -8.088], [4.901, 6.284, -7.533], [-3.196, 5.451, -5.443], [-1.572, 8.178, -5.077], [-1.554, 2.77, -5.383], [0.051, 5.439, -5.442], [1.612, 8.155, -5.4], [-0.05, -0.049, -5.346], [1.569, 2.708, -5.485], [3.124, 5.451, -5.417], [-4.744, 6.354, -4.86], [3.139, 3.623, -4.867], [-3.139, 3.657, -4.842], [-1.573, 6.346, -4.929], [0.024, 9.024, -4.762], [4.684, 6.378, -4.822], [0.033, 3.645, -4.852], [1.577, 6.351, -4.836], [-4.718, 6.356, -2.846], [3.145, 3.632, -2.846], [-3.145, 3.632, -2.846], [-1.573, 6.356, -2.846], [0.0, 9.08, -2.846], [4.718, 6.356, -2.846], [0.0, 3.632, -2.846], [1.573, 6.356, -2.846], [-3.145, 5.448, -2.178], [-1.573, 8.172, -2.178], [-1.573, 2.724, -2.178], [0.0, 5.448, -2.178], [1.573, 8.172, -2.178], [0.0, 0.0, -2.178], [1.573, 2.724, -2.178], [3.145, 5.448, -2.178], [-3.145, 5.448, -0.286], [-1.573, 8.172, -0.286], [-1.573, 2.724, -0.286], [0.0, 5.448, -0.286], [1.573, 8.172, -0.286], [0.0, 0.0, -0.286], [1.573, 2.724, -0.286], [3.145, 5.448, -0.286], [-4.718, 6.356, 0.286], [3.145, 3.632, 0.286], [-3.145, 3.632, 0.286], [-1.573, 6.356, 0.286], [0.0, 9.08, 0.286], [4.718, 6.356, 0.286], [0.0, 3.632, 0.286], [1.573, 6.356, 0.286], [-4.718, 6.356, 2.252], [3.145, 3.632, 2.252], [-3.145, 3.632, 2.252], [-1.573, 6.356, 2.252], [0.0, 9.08, 2.252], [4.718, 6.356, 2.252], [0.0, 3.632, 2.252], [1.573, 6.356, 2.252], [-3.145, 5.448, 2.919], [-1.573, 8.172, 2.919], [-1.573, 2.724, 2.919], [0.0, 5.448, 2.919], [1.573, 8.172, 2.919], [0.0, 0.0, 2.919], [1.573, 2.724, 2.919], [3.145, 5.448, 2.919], [-3.146, 5.447, 4.807], [-1.573, 8.172, 4.816], [-1.572, 2.724, 4.81], [-0.004, 5.449, 4.812], [1.572, 8.177, 4.807], [0.001, 0.004, 4.812], [1.575, 2.724, 4.822], [3.156, 5.444, 4.814], [-4.715, 6.346, 5.395], [3.151, 3.63, 5.399], [-3.148, 3.634, 5.394], [-1.584, 6.354, 5.394], [0.001, 9.084, 5.395], [4.725, 6.36, 5.403], [-0.007, 3.632, 5.379], [1.578, 6.359, 5.364], [1.59, 6.35, 7.299], [-3.15, 3.649, 7.345], [-4.72, 6.333, 7.353], [-0.002, 9.087, 7.35], [-1.588, 6.354, 7.355], [-0.024, 3.625, 7.332], [4.734, 6.379, 7.371], [3.167, 3.632, 7.37], [1.559, 2.711, 7.95], [0.016, 5.457, 7.947], [3.154, 5.472, 7.996], [1.576, 8.159, 8.004], [-1.607, 2.752, 8.051], [-1.54, 8.16, 8.038], [-6.286, 5.44, 8.072], [-3.159, 5.441, 8.086], [1.532, 2.782, 9.81], [-0.004, 5.417, 9.805], [1.577, 8.09, 9.846], [3.217, 5.471, 9.884], [-1.525, 8.106, 9.947], [-1.625, 2.788, 9.971], [-0.008, 0.021, 9.977], [-3.156, 5.454, 10.005], [3.175, 3.626, 10.217], [-0.018, 3.658, 10.408], [-1.541, 6.295, 10.458], [4.728, 6.406, 10.472], [1.586, 6.294, 10.514], [0.108, 9.063, 10.59], [-4.724, 6.42, 10.571], [-3.301, 3.635, 10.696], [2.899, 3.61, 11.997], [-1.032, 5.438, 12.158], [-1.022, 1.68, 12.217], [-1.002, 9.108, 12.322], [1.486, 9.111, 12.432], [1.44, 5.574, 12.467], [1.444, 1.627, 12.533], [-2.389, 3.591, 13.054], [-2.403, 7.213, 13.249], [3.861, 5.429, 13.283], [0.073, 3.598, 13.521], [0.04, 7.265, 13.628], [-6.252, 5.397, 13.688], [2.421, 7.285, 14.042], [-3.853, 5.379, 14.08], [2.397, 3.592, 14.261], [-1.388, 5.372, 14.653], [-1.406, 1.846, 14.676], [-1.442, 9.028, 14.736], [1.032, 9.043, 15.121], [1.02, 1.79, 15.192], [1.036, 5.419, 15.158], [-2.858, 3.616, 15.658], [-2.853, 7.198, 15.724], [3.45, 5.437, 15.716], [-0.418, 7.203, 16.22], [5.874, 5.422, 16.192], [-0.407, 3.623, 16.257], [2.041, 3.603, 16.775], [2.039, 7.223, 16.671], [-4.29, 5.424, 16.721], [-1.814, 9.026, 17.264], [-1.807, 1.807, 17.234], [-1.854, 5.408, 17.239], [0.619, 9.0, 17.682], [0.598, 1.836, 17.747], [0.6, 5.415, 17.756], [-3.276, 7.258, 18.357], [3.059, 5.429, 18.273], [-3.243, 3.567, 18.245], [-0.846, 3.702, 18.871], [-0.869, 7.162, 18.804], [5.566, 5.398, 18.699], [1.625, 3.666, 19.35], [1.629, 7.174, 19.217], [-4.553, 5.408, 19.227]]}, "structure_relaxed_in_r2scan": {"lattice_angstrom": [[6.291, 5.448, 0.0], [-6.291, 5.448, 0.0], [0.177, -0.2, 35.333]], "species": ["Ni", "Ni", "Ni", "Ni", "Ni", "Ni", "Ta", "Ta", "Ta", "Ni", "Ni", "Ni", "Ni", "Ni", "Ni", "Ni", "Ni", "Ni", "Ta", "N", "Ta", "Ta", "Al", "Al", "Al", "Al", "N", "N", "N", "N", "N", "N", "N", "N", "Al", "Al", "Al", "Al", "Ga", "Ga", "Ga", "Ga", "N", "N", "N", "N", "N", "N", "N", "N", "Ga", "Ga", "Ga", "Ga", "Al", "Al", "Al", "Al", "Al", "Al", "Al", "Al", "N", "N", "N", "N", "N", "N", "N", "N", "Ga", "Ga", "Ga", "Ga", "Ga", "Ga", "Ga", "Ga", "N", "N", "N", "N", "N", "N", "N", "N", "Al", "Al", "Al", "Al", "Al", "Al", "Al", "Al", "N", "N", "N", "N", "N", "N", "N", "N", "Ga", "Ga", "Ga", "Ga", "Ga", "Ga", "Ga", "Ga", "N", "N", "N", "N", "N", "N", "N", "N", "Al", "Al", "Al", "Al", "Al", "Al", "Al", "Al", "N", "N", "N", "N", "N", "N", "N", "N", "Ga", "Ga", "Ga", "Ga", "Ga", "Ga", "Ga", "Ga", "N", "N", "N", "N", "N", "N", "N", "N", "Al", "Al", "Al", "Al", "Al", "Al", "Al", "Al", "N", "N", "N", "N", "N", "N", "N", "N", "Ni", "Ni", "Ni", "Ni", "Ta", "Ta", "Ta", "Ni", "Ni", "Ni", "Ni", "Ni", "Ni", "Ni", "Ni", "Ni", "Ta", "Ta", "Ta", "Ni", "Ni", "Ni", "Ni", "Ni", "Ni", "Ni", "Ni", "Ni", "Ta", "Ta", "Ta", "Ni", "Ni", "Ni", "Ni", "Ni", "Ni", "Ni", "Ni", "Ni", "Ta", "Ta", "Ta", "Ni", "Ni", "Ni"], "cartesian_positions_angstrom": [[3.991, 7.308, -15.572], [-2.436, 5.68, -15.181], [3.919, 3.84, -15.555], [0.158, 9.194, -15.102], [0.008, 5.67, -14.889], [0.158, 1.954, -15.154], [2.496, 5.644, -14.41], [-3.733, 3.518, -14.51], [2.508, 2.362, -14.153], [-1.31, 7.828, -13.806], [5.102, 5.517, -14.182], [-1.304, 3.564, -13.946], [-4.279, 5.557, -13.364], [0.867, 4.475, -12.863], [0.98, 7.178, -13.012], [-3.324, 3.721, -12.151], [3.713, 7.042, -12.774], [3.754, 4.196, -12.75], [0.131, 9.528, -12.551], [1.592, 2.768, -12.33], [-1.534, 5.679, -12.861], [-0.044, 1.692, -12.775], [1.587, 8.053, -10.545], [3.21, 5.478, -10.608], [-3.261, 5.422, -10.466], [1.594, 2.765, -10.44], [4.668, 6.37, -9.739], [0.012, 9.106, -10.069], [-1.587, 6.34, -10.148], [-0.028, 3.608, -9.895], [1.605, 6.3, -9.886], [3.158, 3.651, -9.909], [-4.7, 6.417, -9.809], [-3.181, 3.612, -9.863], [-0.034, 0.162, -10.349], [-1.621, 8.22, -10.67], [0.113, 5.393, -10.589], [-1.626, 2.675, -10.47], [1.588, 6.334, -7.946], [3.147, 3.651, -7.958], [-4.707, 6.382, -7.875], [-3.148, 3.623, -7.908], [6.302, 5.427, -7.279], [-1.564, 8.159, -7.345], [-0.015, 5.455, -7.311], [-1.576, 2.74, -7.233], [1.576, 2.75, -7.257], [-3.117, 5.457, -7.294], [3.13, 5.433, -7.228], [1.558, 8.166, -7.297], [0.007, 9.078, -7.995], [-1.564, 6.351, -8.025], [-0.012, 3.624, -7.937], [4.692, 6.361, -7.84], [-3.132, 5.452, -5.385], [-1.565, 8.166, -5.405], [-1.571, 2.732, -5.355], [-0.006, 5.454, -5.399], [1.565, 8.169, -5.389], [0.005, -0.01, -5.376], [1.576, 2.735, -5.37], [3.14, 5.44, -5.355], [-4.714, 6.356, -4.82], [3.159, 3.622, -4.808], [-3.154, 3.636, -4.813], [-1.569, 6.361, -4.819], [-0.002, 9.075, -4.816], [4.723, 6.355, -4.808], [0.003, 3.643, -4.806], [1.567, 6.357, -4.812], [-4.718, 6.356, -2.846], [3.145, 3.632, -2.846], [-3.145, 3.632, -2.846], [-1.573, 6.356, -2.846], [0.0, 9.08, -2.846], [4.718, 6.356, -2.846], [0.0, 3.632, -2.846], [1.573, 6.356, -2.846], [-3.145, 5.448, -2.178], [-1.573, 8.172, -2.178], [-1.573, 2.724, -2.178], [0.0, 5.448, -2.178], [1.573, 8.172, -2.178], [0.0, 0.0, -2.178], [1.573, 2.724, -2.178], [3.145, 5.448, -2.178], [-3.145, 5.448, -0.286], [-1.573, 8.172, -0.286], [-1.573, 2.724, -0.286], [0.0, 5.448, -0.286], [1.573, 8.172, -0.286], [0.0, 0.0, -0.286], [1.573, 2.724, -0.286], [3.145, 5.448, -0.286], [-4.718, 6.356, 0.286], [3.145, 3.632, 0.286], [-3.145, 3.632, 0.286], [-1.573, 6.356, 0.286], [0.0, 9.08, 0.286], [4.718, 6.356, 0.286], [0.0, 3.632, 0.286], [1.573, 6.356, 0.286], [-4.718, 6.356, 2.252], [3.145, 3.632, 2.252], [-3.145, 3.632, 2.252], [-1.573, 6.356, 2.252], [0.0, 9.08, 2.252], [4.718, 6.356, 2.252], [0.0, 3.632, 2.252], [1.573, 6.356, 2.252], [-3.145, 5.448, 2.919], [-1.573, 8.172, 2.919], [-1.573, 2.724, 2.919], [0.0, 5.448, 2.919], [1.573, 8.172, 2.919], [0.0, 0.0, 2.919], [1.573, 2.724, 2.919], [3.145, 5.448, 2.919], [-3.148, 5.449, 4.811], [-1.574, 8.172, 4.82], [-1.574, 2.723, 4.815], [-0.005, 5.446, 4.816], [1.572, 8.177, 4.81], [-0.0, 0.001, 4.817], [1.575, 2.724, 4.826], [3.156, 5.446, 4.818], [-4.718, 6.348, 5.387], [3.151, 3.632, 5.392], [-3.149, 3.637, 5.385], [-1.582, 6.354, 5.386], [0.002, 9.082, 5.388], [4.727, 6.362, 5.398], [-0.007, 3.63, 5.377], [1.577, 6.359, 5.354], [1.59, 6.35, 7.298], [-3.153, 3.647, 7.349], [-4.721, 6.334, 7.354], [-0.001, 9.084, 7.355], [-1.59, 6.351, 7.357], [-0.023, 3.625, 7.344], [4.733, 6.38, 7.379], [3.166, 3.63, 7.372], [1.562, 2.71, 7.946], [0.017, 5.46, 7.934], [3.152, 5.467, 7.981], [1.575, 8.154, 7.993], [-1.607, 2.754, 8.038], [-1.542, 8.157, 8.019], [-6.285, 5.44, 8.056], [-3.162, 5.442, 8.068], [1.541, 2.781, 9.819], [-0.002, 5.42, 9.801], [1.575, 8.089, 9.852], [3.216, 5.469, 9.881], [-1.518, 8.102, 9.939], [-1.629, 2.795, 9.978], [-0.008, 0.013, 9.979], [-3.165, 5.448, 10.003], [3.184, 3.625, 10.215], [-0.012, 3.663, 10.363], [-1.544, 6.285, 10.438], [4.728, 6.414, 10.438], [1.588, 6.283, 10.51], [0.099, 9.055, 10.563], [-4.725, 6.424, 10.567], [-3.302, 3.634, 10.659], [2.902, 3.594, 12.002], [-1.066, 5.444, 12.146], [-1.06, 1.6, 12.213], [-0.974, 9.106, 12.326], [1.505, 9.099, 12.458], [1.418, 5.553, 12.448], [1.41, 1.619, 12.526], [-2.381, 3.578, 13.094], [-2.422, 7.186, 13.257], [3.848, 5.4, 13.302], [0.055, 3.589, 13.53], [0.04, 7.251, 13.629], [-6.252, 5.372, 13.702], [2.407, 7.263, 14.048], [-3.871, 5.371, 14.1], [2.384, 3.568, 14.275], [-1.39, 5.374, 14.677], [-1.401, 1.818, 14.676], [-1.447, 8.996, 14.729], [1.034, 9.027, 15.164], [1.022, 1.766, 15.219], [1.043, 5.409, 15.175], [-2.857, 3.601, 15.664], [-2.858, 7.177, 15.745], [3.456, 5.41, 15.73], [-0.41, 7.189, 16.246], [5.891, 5.388, 16.195], [-0.401, 3.615, 16.245], [2.044, 3.588, 16.788], [2.058, 7.204, 16.686], [-4.264, 5.396, 16.771], [-1.805, 8.986, 17.281], [-1.789, 1.793, 17.242], [-1.835, 5.409, 17.292], [0.645, 8.963, 17.735], [0.626, 1.803, 17.754], [0.622, 5.414, 17.77], [-3.274, 7.238, 18.425], [3.076, 5.398, 18.278], [-3.231, 3.555, 18.28], [-0.819, 3.656, 18.833], [-0.832, 7.181, 18.844], [5.578, 5.366, 18.678], [1.635, 3.664, 19.364], [1.667, 7.139, 19.258], [-4.569, 5.381, 19.346]]}}], "notes_on_the_results": {"notes": ["the search could add or remove atoms at the chemical potentials given, as if from a reservoir, and the interface energy includes what that gained; had the two crystals been their only source, with pure elements left over or the alloy's proportions shifted, the same cells would give 3.20 J/m², or less if those elements reacted in turn"]}, "run_times": ["structure search with the learned potential PET-MAD (212 atoms): 1,382 s on 16 vCPUs (AMD EPYC).", "r²SCAN relaxation in our DFT code (212 atoms): 1,893 s on 16 vCPUs (Intel Xeon).", "r²SCAN single point in our DFT code (212 atoms): 3,727 s on 16 vCPUs (Intel Xeon)."]}